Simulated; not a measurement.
{"formula": "LiTlHPO3", "space_group": "C2", "property": "point defect", "of": {"defect": "P vacancy"}, "method": {"name": "HSE06 supercell at one k-point, with the atoms held where r²SCAN+rVV10 left them after a search in PBEsol, and corrected for its size", "program": "VASP 6.6.1, with our DFT code for the band gap and the permittivities, and pydefect 0.10.1 for the correction", "known_error": "This sort of defect wasn't checked systematically, but donors' levels deeper than 0.1 eV were 0.3 eV from measured ones on average, and anion vacancies' 0.5 eV; it binds localised holes less deeply than our study in r²SCAN, by up to 2 eV in the widest gaps."}, "notes": ["Charges from +3 to −3 were calculated, in a supercell of 84 atoms whose images lie 10.6 Å apart. There, at one mean-value k-point, away from Γ, VASP relaxed 57 defect structures with PBEsol, and then, with r²SCAN+rVV10, the best at each charge that the defect held. A relaxation stops, often at its first step in the second functional, once it is predicted to gain under 4 meV more in the first or 8 meV in the second, and that gain is counted. One that runs out of steps may have up to 50 meV left. The size correction (after Kumagai and Oba) uses a static permittivity of 9.6 to 13.7 by axis.", "Each charge's spin was chosen at a k-point that splits degenerate levels, and in PBEsol unless another came close there, so a higher one may be the true one. Only the nearest neighbours are listed, so longer bonds may be left out.", "The remaining notes are on the crystal's structure and ground state.", "The gap in r²SCAN+rVV10 is typically 20 to 30% too narrow, by our tests.", "With spin–orbit coupling a gap in r²SCAN+rVV10 is usually too narrow, so it needn't be nearer the real one than the gap without."], "caution": "Some of these results are doubtful; see the notes after them.", "structure": {"cell": {"a": 14.194, "b": 5.006, "c": 5.317, "beta": 90.73}, "sites": [["Li", "4c", 0.2483, 0, 0.1843], ["Tl", "4c", 0.0891, 0.0319, 0.7497], ["H", "4c", 0.0568, 0.6013, 0.2177], ["P", "4c", 0.1429, 0.4919, 0.3083], ["O", "4c", 0.1362, 0.1904, 0.268], ["O", "4c", 0.1494, 0.5633, 0.5871], ["O", "4c", 0.2202, 0.6218, 0.1512]], "relaxed_in": "r²SCAN+rVV10", "starting_structure": "a measured one from the Crystallography Open Database"}, "values": {"host_band_gap_eV": 5.14, "stable_charges": null, "transition_levels": [{"charges": "+1/0", "above_valence_band_eV": 0.86, "below_conduction_band_eV": 4.28}, {"charges": "0/-1", "above_valence_band_eV": 2.35, "below_conduction_band_eV": 2.79}, {"charges": "-1/-2", "above_valence_band_eV": 3.18, "below_conduction_band_eV": 1.96}, {"charges": "-2/-3", "above_valence_band_eV": 3.18, "below_conduction_band_eV": 1.96}]}, "ground_state": {"method": "r²SCAN+rVV10", "program": "our DFT code", "energy_above_hull_meV_per_atom": 1, "magnetic_order": "none"}, "notes_on_the_results": {"notes": ["VASP then ran HSE06 on six of the defect's structures and on the perfect cell, with the atoms held. Those are the states that were stable in r²SCAN or might become so, and the hybrid hasn't tested any other charge. The valence-band top is the perfect cell's highest level, moved by r²SCAN's step from its k-point to the true top, and the gap of 5.1 eV is HSE06's by our DFT code. These values leave out spin–orbit coupling, which narrows the ground state's gap by 0.39 eV.", "The study in r²SCAN has these doubts. A separate search, for the crystal's doping limits, found this defect lower, with a formation energy at the valence-band top of 5.37 eV at a charge of +4, 5.26 eV at +3 and 6.20 eV at +2. So which charges are stable isn't settled, nor is any level or energy that this undercuts. By this method a hole also traps itself in the perfect crystal, by 0.78 eV, so no more than the rest of its depth binds it to the defect. The hybrid ran only on its structures, so a level beside a charge of +4, +3 and +2 isn't settled here either.", "As the Fermi level rises through the gap, the defect's charge seems to go from +1 to 0, then −1, then −2, then −3. (+1/0) lies 0.86 eV above the valence-band top and 4.28 eV below the conduction-band bottom. (0/−1) lies 2.35 eV above the valence-band top and 2.79 eV below the conduction-band bottom. (−1/−2) lies 3.18 eV above the valence-band top and 1.96 eV below the conduction-band bottom. (−2/−3) lies 3.18 eV above the valence-band top and 1.96 eV below the conduction-band bottom.", "Counting from the valence-band top, the study from r²SCAN+rVV10's energies, in the same gap, has (+1/0) at 0.87 eV; (0/−1) at 2.07 eV; (−1/−2) unsettled at 2.60 eV; (−2/−3) at 3.42 eV. That study's energy at a charge of −2 isn't plain r²SCAN's, whose self-interaction tends to spread a carrier. The trapped hole's energy is taken from its orbital, as calculated in the same structure without that carrier.", "At a charge of −3, one H atom nearby moves 2.0 Å, into the empty site, and then has 1 O at 1.06 Å. At a charge of −2, with one unpaired electron and 87% of the atoms' spin on two O and one Tl, one H atom nearby moves 2.0 Å, into the empty site, and then has 1 O at 0.98 Å. At a charge of −1, one H atom nearby moves 2.3 Å, into the empty site, and then has 1 O at 0.98 Å. At a charge of 0, with one unpaired electron and 98% of the atoms' spin on two O, one H atom nearby moves 2.1 Å, into the empty site, and then has 1 O at 0.98 Å, and 4 atoms have between them formed 1 H–O bond of 0.98 Å and 1 O–O bond of 1.34 Å. At a charge of +1, with two unpaired electrons and 91% of the atoms' spin on two O, one H atom nearby moves 1.8 Å, into the empty site, and then has 1 O at 0.97 Å, and 4 atoms have between them formed 1 H–O bond of 0.97 Å and 1 O–O bond of 1.25 Å.", "At a charge of +1, HSE06 leaves a force of 2.2 eV/Å, net of any in the perfect cell, on an atom, so that state might gain up to some tenths of an eV by relaxing. With self-interaction taken out, the study in r²SCAN traps a hole 3.42 eV from the valence-band top, at a charge of −2. Methods can differ by half an eV or more on such a carrier, even on one structure.", "At a charge of +1 and −3 at least one starting structure didn't settle, or rearranged the whole cell, and is left out. At the higher charges, the vacancy's holes can bond the anions around it in many ways. So further starting structures brought those anions together, or moved one towards the empty site. The most promising new structures, if any, were also relaxed in r²SCAN+rVV10, and count where it finds them clearly lower. A still lower one isn't ruled out.", "The charge −2 is stable by only 0.01 eV, which is within this method's error, so it may not be stable at all. In the study in r²SCAN, the last hole at a charge of +1 is bound hardly more deeply, if at all, than one that traps itself in the perfect crystal, which gains 0.78 eV with its self-interaction avoided. So it may belong or pass to the host, and that charge may not be stable. In such a compound of Tl, HSE06's gap may be too wide as well as too narrow, and the levels' depths err with it."]}, "run_times": {"this_property": ["Our DFT code, r²SCAN single point, 2 runs (14 atoms): 11 s (60 k-points) and 19 s (192 k-points) on 4 vCPUs (AMD EPYC).", "Our DFT code, r²SCAN single point with band energies, 2 runs (14 atoms, 60 k-points): 8 s (bands at 68 k-points) and 11 s (bands at 110 k-points) on 16 vCPUs (AMD EPYC).", "Our DFT code, HSE06 single point with band energies (14 atoms, 36 k-points, bands at 7 k-points): 58 s on 16 vCPUs (Intel Xeon).", "Our DFT code, r²SCAN single point with band energies (14 atoms, 100 k-points, bands at 4 k-points): 15 s on 4 vCPUs (Intel Xeon).", "Our DFT code, r²SCAN DFPT Γ-point phonons, permittivity and Born charges with their ground state (14 atoms, 60 k-points, further k-points of its own for the field's response): 39 s on 16 vCPUs (Intel Xeon).", "pydefect, finite-size charge corrections, 85 runs: 1 to 5 s each on 4 vCPUs, summing to 4.1 min.", "Its runs, timed or not, include those on the perfect crystal, and the semilocal search for the defect's structures."]}}